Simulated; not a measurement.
{"formula": "Pt3Zn", "space_group": "Pm-3m", "property": "Bader charges", "method": {"name": "r²SCAN, with Bader's analysis of the density", "program": "our DFT code", "known_error": "In our tests on over 100 crystals, our DFT code's and VASP's mean charges of an element differed by 0.01 e in the median, and by about 0.3 e at most, in perchlorates, where our DFT code's match a calculation with all the electrons."}, "notes": ["A Bader charge is not an oxidation state: in a salt it's usually smaller, and in an alloy it also counts how the atoms share the space.", "Our own script averages the atoms' charges, and gives any maximum of the density on a bond between two like atoms of a non-metal or metalloid to those atoms.", "Electrons between the atoms, as in an electride, count as an atom's unless the density has a maximum there.", "The values leave out spin–orbit coupling."], "structure": {"cell": {"a": 3.895}, "sites": [["Pt", "3c", 0, 0.5, 0.5], ["Zn", "1a", 0, 0, 0]], "relaxed_in": "r²SCAN", "starting_structure": "a measured one from the Crystallography Open Database"}, "values": {"mean_charges_e": {"Pt": -0.27, "Zn": 0.82}, "mean_basin_volumes_Å3": {"Pt": 16.5, "Zn": 9.7}}, "ground_state": {"method": "r²SCAN", "program": "our DFT code", "energy_above_hull_meV_per_atom": 0, "magnetic_order": "none"}, "run_times": {"this_property": ["Our DFT code, r²SCAN single point with Bader charges (4 atoms, 3,456 k-points): 8 s on 4 vCPUs (AMD EPYC)."]}}